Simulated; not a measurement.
{"formula": "LaPdSn4", "space_group": "Cmcm", "property": "Bader charges", "method": {"name": "r²SCAN, with Bader's analysis of the density", "program": "our DFT code", "known_error": "In our tests on over 100 crystals, our DFT code's and VASP's mean charges of an element differed by 0.01 e in the median, and by about 0.3 e at most, in perchlorates, where our DFT code's match a calculation with all the electrons."}, "notes": ["Sites are numbered by element in the order of the structure's list, and are given only where an element's atoms differ by 0.05 e or more.", "A Bader charge is not an oxidation state: in a salt it's usually smaller, and in an alloy it also counts how the atoms share the space.", "Our own script averages the atoms' charges, and gives any maximum of the density on a bond between two like atoms of a non-metal or metalloid to those atoms.", "Electrons between the atoms, as in an electride, count as an atom's unless the density has a maximum there.", "The values leave out spin–orbit coupling."], "caution": "The crystal's structure or ground state is in some doubt; see the notes after the results.", "values": {"mean_charges_e": {"La": 1.42, "Pd": -0.83, "Sn": -0.15}, "charges_of_unlike_sites_e": {"Sn1": -0.5, "Sn2": -0.2, "Sn3": 0.06}, "mean_basin_volumes_Å3": {"La": 24.2, "Pd": 21.4, "Sn": 27.3}}, "structure": {"cell": {"a": 4.414, "b": 21.344, "c": 6.566}, "sites": [["La", "4c", 0, 0.4021, 0.25], ["Pd", "4c", 0, 0.6937, 0.25], ["Sn", "4a", 0, 0, 0], ["Sn", "4c", 0, 0.5688, 0.25], ["Sn", "8f", 0, 0.1968, -0.0023]], "relaxed_in": "r²SCAN", "starting_structure": "a calculated one from the Alexandria database"}, "ground_state": {"method": "r²SCAN", "program": "our DFT code", "energy_above_hull_meV_per_atom": 63, "magnetic_order": "none"}, "notes_on_the_results": {"notes": ["The remaining notes are on the crystal's structure and ground state.", "The crystal's relaxation moved far from the starting structure."]}, "run_times": {"this_property": ["Our DFT code, r²SCAN single point with Bader charges (12 atoms, 336 k-points): 16 s on 16 vCPUs (AMD EPYC)."]}}